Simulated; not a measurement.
{"formula": "Hf2NbAl", "space_group": "P4/mmm", "property": "electric field gradients and quadrupole couplings", "method": {"name": "r²SCAN", "program": "dft", "known_error": "In our tests on 74 crystals, none a known magnet or with a U, 83 quadrupole couplings lay typically 10% from the measured ones, but small ones can be far off, and in four salts with nearly degenerate d orbitals Fe's Mössbauer splittings were mostly 1.6 to 3 times too large."}, "notes": ["The gradients are for atoms at rest. Vzz is the tensor's principal value of largest size. A coupling is the size of eQVzz/h, for the isotope's tabulated quadrupole moment Q (Stone, IAEA, INDC(NDS)-0833, 2021).", "Spin–orbit coupling is left out, which can move the gradients at and beside Hf. In our tests it moved some heavy elements' by next to nothing, and Bi's in Bi₂Se₃ by over half.", "The remaining notes are on the crystal's structure and ground state.", "r²SCAN can give a metal moments that are too large, or that the real one lacks, and can choose the wrong order."], "caution": "Some of these results are doubtful; see the notes after them.", "values": {"sites": {"Hf": {"Vzz_1e21_V_per_m2": -11.4, "asymmetry": 0.64, "isotope": "177Hf", "quadrupole_coupling_size_MHz": 931, "highest_NQR_line_MHz": 191}, "Nb": {"Vzz_1e21_V_per_m2": -2.48, "asymmetry": 0.62, "isotope": "93Nb", "quadrupole_coupling_size_MHz": 19.2, "highest_NQR_line_MHz": 3.1}, "Al": {"Vzz_1e21_V_per_m2": -0.18, "asymmetry": 0.46, "Vzz_axis": "along c", "isotope": "27Al", "quadrupole_coupling_size_MHz": 0.623, "highest_NQR_line_MHz": 0.18}}}, "structure": {"cell": {"a": 4.435, "c": 3.93}, "sites": [["Hf", "2e", 0, 0.5, 0.5], ["Nb", "1a", 0, 0, 0], ["Al", "1c", 0.5, 0.5, 0]], "relaxed_in": "r²SCAN", "starting_structure": "a calculated one from the Alexandria database"}, "ground_state": {"method": "r²SCAN", "program": "dft", "energy_above_hull_meV_per_atom": 46, "magnetic_order": "antiferromagnetic"}, "notes_on_the_results": {"notes": ["By Löwdin's projections, Al's p orbital along the axis of Vzz holds 0.83 electrons, and the two across it 0.85 each on average. These counts move charge from anions to cations, so they compare only between sites with like neighbours, and to about 0.03 electron. In our tests an imbalance of under 0.2 electron followed the gradient poorly.", "At Hf and Nb, a coarser mesh of k-points may change the gradient by up to a quarter, or by 0.04 × 10²¹ V/m² where it is small.", "The gradients are those of the magnetic state, whose order, uneven filling of the orbitals or slight distortion can give a site a gradient or an asymmetry that the structure's symmetry forbids. Where it makes a site's atoms differ, the largest is given. Vzz runs from −11.4 to −9.4 at Hf. An NQR line leaves out the hyperfine field of that order, which would split it.", "The remaining notes are on the crystal's structure and ground state.", "Another structure of this formula, one built by analogy with a form of Ti₂NbAl, in space group Cmcm, lies 21 meV per atom below the crystal.", "In its magnetic order, a distortion strains the crystal by up to 0.5%, which is averaged out in the structure that is given."]}, "run_times": {"this_property": ["r²SCAN single point with electric field gradients, 2 runs (8 atoms, spin-polarised): 34 s (1,152 k-points) and 3.4 min (2,592 k-points) on 16 vCPUs.", "r²SCAN single point (8 atoms, 1,458 k-points, spin-polarised): 2.1 min on 16 vCPUs (Intel Xeon).", "Together these used 96 vCPU-minutes."]}}